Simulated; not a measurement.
{"material": "amorphous Zr₀.₈Si₀.₂O₂ on 4H-SiC", "family": "amorphous insulators on GaN and silicon carbide", "design": {"channel": "4H-SiC", "host": "Zr", "guest": "Si", "share": 0.2, "nitrogen": 0}, "what": "one cell of amorphous Zr₀.₈Si₀.₂O₂", "formula": "Zr28O70Si7", "method": "Quenched from the melt with the learned potential PET-MAD, which also gave the vibrations, and relaxed with its cell in r²SCAN (our DFT code). The gap with vibrations is from one snapshot, so its difference from the gap at rest is noisy. A gap is at Γ. It passes over one filled level for every 20 anions, and up to as many empty ones that are spread over fewer than ten atoms. The optical permittivity is from r²SCAN in VASP.", "check_against_measurements": {"summary": "Barriers for holes were compared with 18 photoemission values from three groups, mostly of simple oxides on GaN. A change of insulator within one group's values was 0.63 eV off, against 1.03 eV for predicting no change, but among the metal oxides alone it was hardly better than predicting no change. Barriers for electrons failed the same check (1.6 eV off, no better than no change), and oxynitrides, the interface's own dipole and the other properties are unchecked.", "properties": {"barrier for holes": {"bar": "missed, with an error in a change of 0.63 eV, where 0.5 was allowed and predicting no change gives 1.03", "least_change_taken_as_resolved": "0.65 eV"}}, "failed": {"barrier for electrons": "an error in a change of 1.63 eV, against a bar of 0.50 and 1.60 for predicting no change"}}, "known_limit": "Against 12 measured cases on GaN and SiC, ten of this method's conduction edges were within about 0.8 eV, as often high as low. MgO's was about 3 eV too low, and that of an oxide of Al and Ti 1.5 eV too high. So a change in the barrier for electrons between insulators was no better than predicting none.", "caveats": ["By our own rule, a cell is partly crystallised if its cations' strongest Bragg peak is over half a perfect crystal's. Glassy ones have 0.15 to 0.4 of it, and some lie between.", "The hybrid's gaps of these glasses can miss those of real films by about 2 eV either way. Silica's is 9.9 eV against a measured 8.9 (Afanas'ev and Stesmans, 2000), and MgO's barriers on GaN are 2.3 eV for holes and 0.1 for electrons, against a measured 1.2 and 2.8 (Supardan and colleagues, 2019)."], "quench_ps": 14.1, "partly_crystallised": false, "density_g_cm3": 4.411, "optical_permittivity_zz": 3.777, "gap_ev": {"r2scan": 4.127, "hse06": 5.203, "dielectric_dependent_pbe0": 6.111, "dielectric_dependent_pbe0_with_vibrations": 5.947}, "cations": {"Si": {"anions_around": 4.143, "median_bond_angstrom": 1.631}, "Zr": {"anions_around": 6.429, "median_bond_angstrom": 2.137}}, "largest_force_left_ev_angstrom": 0.033, "structure_from_learned_potential": {"lattice_angstrom": [[11.308, 0.0, 0.0], [0.0, 11.308, 0.0], [0.0, 0.0, 11.308]], "sites_fractional": [["Zr", 0.4344, 0.397, 0.5591], ["O", 0.9425, 0.9252, 0.7843], ["Zr", 0.5309, 0.5861, 0.084], ["Zr", 0.5542, 0.8011, 0.8965], ["Si", 0.0833, 0.9576, 0.7751], ["O", 0.4994, 0.7682, 0.0676], ["O", 0.6117, 0.0084, 0.3119], ["Zr", 0.3556, 0.8939, 0.6548], ["Zr", 0.3953, 0.6017, 0.7553], ["O", 0.3772, 0.4719, 0.0689], ["Zr", 0.6371, 0.6426, 0.6024], ["O", 0.7278, 0.0229, 0.6773], ["O", 0.4384, 0.5959, 0.2548], ["O", 0.8903, 0.2069, 0.8189], ["O", 0.7631, 0.525, 0.5061], ["O", 0.021, 0.335, 0.3487], ["O", 0.5376, 0.4104, 0.4062], ["Zr", 0.2461, 0.1491, 0.8871], ["O", 0.2218, 0.3949, 0.2663], ["O", 0.3154, 0.0202, 0.5225], ["O", 0.5107, 0.6121, 0.8943], ["Zr", 0.0416, 0.739, 0.2803], ["O", 0.4183, 0.2319, 0.2683], ["Si", 0.2632, 0.5452, 0.0162], ["Si", 0.4733, 0.0536, 0.9948], ["O", 0.9983, 0.5112, 0.5915], ["Zr", 0.6675, 0.5143, 0.3383], ["O", 0.561, 0.0843, 0.1045], ["O", 0.3296, 0.4971, 0.4373], ["O", 0.0558, 0.1373, 0.2303], ["O", 0.9478, 0.6457, 0.1606], ["O", 0.2693, 0.6805, 0.0632], ["O", 0.5511, 0.504, 0.6614], ["O", 0.0244, 0.683, 0.7563], ["Si", 0.8895, 0.8636, 0.4747], ["O", 0.7214, 0.8657, 0.498], ["O", 0.5801, 0.4297, 0.1779], ["Zr", 0.2326, 0.1635, 0.6037], ["Si", 0.6557, 0.917, 0.6208], ["O", 0.4628, 0.8238, 0.3047], ["O", 0.9039, 0.0042, 0.5018], ["O", 0.5185, 0.9356, 0.5973], ["Zr", 0.0932, 0.3058, 0.1736], ["Zr", 0.9792, 0.515, 0.9925], ["O", 0.7316, 0.7886, 0.9269], ["Zr", 0.8672, 0.7546, 0.788], ["O", 0.9078, 0.7771, 0.5895], ["O", 0.3024, 0.0497, 0.7437], ["Zr", 0.7535, 0.3806, 0.1047], ["O", 0.1323, 0.9922, 0.9084], ["O", 0.2415, 0.7471, 0.3026], ["O", 0.9468, 0.3833, 0.1118], ["O", 0.5911, 0.672, 0.4315], ["Zr", 0.2029, 0.9468, 0.4123], ["Zr", 0.7903, 0.7175, 0.0856], ["O", 0.0749, 0.0789, 0.6962], ["O", 0.7927, 0.4238, 0.2717], ["O", 0.1078, 0.8731, 0.1714], ["O", 0.7403, 0.2168, 0.0753], ["O", 0.9098, 0.2245, 0.557], ["Zr", 0.746, 0.0616, 0.1608], ["O", 0.1258, 0.1068, 0.4578], ["O", 0.7269, 0.8724, 0.1628], ["O", 0.4089, 0.1704, 0.9454], ["Zr", 0.4063, 0.411, 0.2651], ["Zr", 0.1616, 0.4448, 0.7203], ["O", 0.1591, 0.8634, 0.6971], ["O", 0.6617, 0.7971, 0.7102], ["O", 0.297, 0.9837, 0.2716], ["O", 0.6713, 0.6644, 0.2257], ["O", 0.9125, 0.6707, 0.9468], ["Zr", 0.0623, 0.0254, 0.0882], ["O", 0.3927, 0.2348, 0.5654], ["Zr", 0.0898, 0.7139, 0.596], ["Si", 0.8564, 0.504, 0.6174], ["O", 0.2052, 0.2681, 0.7714], ["Zr", 0.3896, 0.6867, 0.4138], ["O", 0.7054, 0.5631, 0.039], ["Zr", 0.9577, 0.1644, 0.4005], ["O", 0.2508, 0.5481, 0.8725], ["O", 0.2185, 0.5985, 0.6424], ["O", 0.8265, 0.3883, 0.6951], ["Zr", 0.8881, 0.1, 0.6736], ["O", 0.5391, 0.976, 0.8975], ["O", 0.2716, 0.8007, 0.5141], ["Zr", 0.3326, 0.8165, 0.1613], ["O", 0.3975, 0.79, 0.7986], ["O", 0.8222, 0.1267, 0.2986], ["O", 0.347, 0.4341, 0.7096], ["O", 0.3718, 0.9792, 0.0706], ["O", 0.0487, 0.8472, 0.4395], ["O", 0.1478, 0.1939, 0.0349], ["O", 0.1723, 0.3461, 0.5639], ["Si", 0.8853, 0.347, 0.8183], ["O", 0.017, 0.4171, 0.8354], ["O", 0.4468, 0.6906, 0.5984], ["Zr", 0.6495, 0.8282, 0.3219], ["O", 0.1436, 0.4753, 0.0574], ["O", 0.7958, 0.6077, 0.7026], ["O", 0.8636, 0.8012, 0.3443], ["Zr", 0.1337, 0.4485, 0.4241], ["O", 0.8974, 0.0114, 0.0714], ["O", 0.8261, 0.4139, 0.9305], ["Zr", 0.4555, 0.0662, 0.2521], ["O", 0.0807, 0.617, 0.4084]]}, "structure_after_r2scan": {"lattice_angstrom": [[11.201, -0.017, -0.056], [-0.017, 11.401, -0.075], [-0.056, -0.075, 11.412]], "sites_fractional": [["Zr", 0.4428, 0.4092, 0.5585], ["O", 0.9414, 0.9263, 0.7831], ["Zr", 0.5274, 0.5907, 0.0893], ["Zr", 0.5487, 0.7933, 0.8971], ["Si", 0.0819, 0.9626, 0.777], ["O", 0.4961, 0.7739, 0.0667], ["O", 0.6098, 0.0111, 0.3024], ["Zr", 0.3604, 0.9136, 0.6697], ["Zr", 0.3936, 0.5895, 0.7593], ["O", 0.3742, 0.4733, 0.0735], ["Zr", 0.6377, 0.6305, 0.6054], ["O", 0.726, 0.0195, 0.6773], ["O", 0.439, 0.5961, 0.2587], ["O", 0.8872, 0.2094, 0.8165], ["O", 0.7625, 0.5221, 0.5089], ["O", 0.0182, 0.3301, 0.3462], ["O", 0.5392, 0.42, 0.405], ["Zr", 0.2352, 0.1602, 0.8862], ["O", 0.2182, 0.3912, 0.2617], ["O", 0.3217, 0.0248, 0.5333], ["O", 0.5048, 0.6126, 0.9036], ["Zr", 0.0435, 0.7388, 0.2835], ["O", 0.4273, 0.2374, 0.2549], ["Si", 0.2604, 0.5453, 0.0185], ["Si", 0.4594, 0.0448, 0.9875], ["O", 0.9993, 0.511, 0.5941], ["Zr", 0.6682, 0.5227, 0.3369], ["O", 0.5634, 0.0641, 0.0859], ["O", 0.3233, 0.4916, 0.4312], ["O", 0.061, 0.1356, 0.2302], ["O", 0.9474, 0.652, 0.1577], ["O", 0.2683, 0.6791, 0.069], ["O", 0.5643, 0.4908, 0.6804], ["O", 0.0286, 0.6927, 0.7591], ["Si", 0.8956, 0.8639, 0.4768], ["O", 0.7296, 0.8744, 0.492], ["O", 0.5793, 0.4369, 0.1791], ["Zr", 0.235, 0.1728, 0.6017], ["Si", 0.661, 0.9105, 0.6162], ["O", 0.4654, 0.819, 0.3058], ["O", 0.914, 0.0027, 0.507], ["O", 0.5213, 0.9203, 0.5922], ["Zr", 0.0858, 0.3051, 0.173], ["Zr", 0.9727, 0.5171, 0.9933], ["O", 0.7259, 0.7933, 0.9257], ["Zr", 0.8672, 0.7562, 0.7869], ["O", 0.9111, 0.7757, 0.5883], ["O", 0.3046, 0.0665, 0.7464], ["Zr", 0.7482, 0.3841, 0.1055], ["O", 0.1337, 0.9971, 0.9087], ["O", 0.2431, 0.754, 0.3129], ["O", 0.9413, 0.3863, 0.11], ["O", 0.6002, 0.6806, 0.4364], ["Zr", 0.2161, 0.9421, 0.4211], ["Zr", 0.7895, 0.7206, 0.0838], ["O", 0.0745, 0.0836, 0.7019], ["O", 0.7939, 0.4352, 0.2693], ["O", 0.1175, 0.8709, 0.1715], ["O", 0.7335, 0.2194, 0.0922], ["O", 0.9058, 0.2218, 0.5547], ["Zr", 0.7505, 0.0584, 0.1588], ["O", 0.1323, 0.1033, 0.4593], ["O", 0.7325, 0.8721, 0.1656], ["O", 0.3998, 0.1675, 0.9506], ["Zr", 0.403, 0.4125, 0.2648], ["Zr", 0.1526, 0.4457, 0.7152], ["O", 0.1646, 0.8717, 0.702], ["O", 0.6714, 0.7907, 0.7007], ["O", 0.3066, 0.9859, 0.2812], ["O", 0.6687, 0.6698, 0.225], ["O", 0.9081, 0.6717, 0.9439], ["Zr", 0.0697, 0.0238, 0.0914], ["O", 0.3867, 0.2489, 0.5511], ["Zr", 0.0969, 0.7208, 0.6025], ["Si", 0.8573, 0.5016, 0.6192], ["O", 0.1989, 0.2771, 0.7702], ["Zr", 0.394, 0.6843, 0.4156], ["O", 0.7033, 0.5675, 0.0401], ["Zr", 0.9636, 0.1598, 0.403], ["O", 0.253, 0.5432, 0.8757], ["O", 0.2167, 0.6006, 0.6501], ["O", 0.8242, 0.3866, 0.693], ["Zr", 0.8866, 0.1013, 0.6718], ["O", 0.4983, 0.9628, 0.8793], ["O", 0.2887, 0.8031, 0.5271], ["Zr", 0.3274, 0.8189, 0.1675], ["O", 0.4109, 0.7716, 0.771], ["O", 0.8306, 0.1109, 0.3004], ["O", 0.3403, 0.431, 0.7006], ["O", 0.3602, 0.98, 0.074], ["O", 0.0582, 0.8461, 0.4456], ["O", 0.1407, 0.1965, 0.0349], ["O", 0.1591, 0.3452, 0.5614], ["Si", 0.8797, 0.3484, 0.8181], ["O", 0.0102, 0.4228, 0.8351], ["O", 0.4463, 0.6308, 0.5813], ["Zr", 0.65, 0.832, 0.3218], ["O", 0.138, 0.4787, 0.0565], ["O", 0.8011, 0.6047, 0.7052], ["O", 0.8724, 0.802, 0.3459], ["Zr", 0.1328, 0.4465, 0.4208], ["O", 0.9027, 0.0112, 0.0699], ["O", 0.8175, 0.4108, 0.93], ["Zr", 0.4575, 0.0717, 0.2381], ["O", 0.0802, 0.6133, 0.4034]]}, "run_times": ["r²SCAN and HSE06 on the channel's crystal in our DFT code (8 atoms): 8 s on 16 vCPUs (Intel Xeon).", "melt, quench and vibrations of the glass with PET-MAD, 6 runs (105 atoms): 1,976 to 2,163 s each on 4 vCPUs (AMD EPYC).", "r²SCAN relaxation of the glass in our DFT code, 6 runs (105 atoms): 172 to 545 s each on 16 vCPUs (AMD EPYC, Intel Xeon).", "levels of the glass in our DFT code, once with HSE06 and twice with dielectric-dependent PBE0, 6 runs (105 atoms): 219 to 463 s each on 16 vCPUs (AMD EPYC, Intel Xeon).", "melt and quench of the insulator on the channel with PET-MAD, 10 runs (270 atoms): 1,200 to 1,370 s each on 16 vCPUs (AMD EPYC).", "r²SCAN relaxation of the stack in our DFT code, 10 runs (366 atoms): 164 to 608 s each on 16 vCPUs (AMD EPYC, Intel Xeon)."]}